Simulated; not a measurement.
{"property": "capture of carriers at a defect's level", "host": "β-Si₃N₄", "formula": "Si3N4", "space_group": "P6_3/m", "defect": "C on a site of Si next to P on a site of Si", "symbol": "C_Si–P_Si", "level": "(-1/-2)", "method": "Every value is calculated by DFT, and not measured, in our plane-wave PAW DFT code. Each is under its method's name: the screened hybrid HSE06; DD-r²SCAN, which is r²SCAN with a share of 1/ε∞ = 0.248 of unscreened exact exchange; the middle-range hybrid HISS; or plain r²SCAN, whose gap is too narrow. The cell has 168 sites, on r²SCAN's lattice, with one mean-value k-point and smooth cutoffs centred on 480 eV (HSE06 and HISS) and 510 eV (DD-r²SCAN and r²SCAN). Each charge's start came from a search of many sites, shapes and spins in r²SCAN and HSE06, on an earlier build. HSE06 relaxed those starts. To find two states that a downhill path joins, one charge's structure is then given the other charge and relaxed. Each method relaxed both states at those spins, and followed each along the line through the minima, with closed shells kept unpolarised. Lower electronic states were searched for at both minima's structures, and not at the other points. The points take a looser SCF tolerance than the default, which moved a test's energy by under 0.2 meV. Where the carrier leaves its orbital on the defect, the difference of the two curves is extended as a straight line. Levels have Kumagai and Oba's correction (Phys. Rev. B 89, 195205), and count from that method's own band edges. The ions beyond the cell are added, as a second vibration that a point charge displaces, to the relaxation energies, Huang–Rhys factors, light, barriers and cross-sections. Cross-sections follow Alkauskas, Yan and Van de Walle (Phys. Rev. B 90, 075202), on each method's anharmonic curves. All take HSE06's electron–phonon coupling with the bands within 26 meV of the edge, uncorrected for the cell's charge, and a point charge's Sommerfeld factor at HSE06's harmonic mean mass. That analysis is by our own code. There is no spin–orbit coupling, dispersion term, vibrational entropy or narrowing of the gap by vibrations.", "lab_check": {"result": "This kind missed most of the marks that were set before it was compared with measurements. Only its levels passed. The figures are HSE06's, mostly for Si, Ge and GaN, and no gate oxide or silicon nitride was checked.", "levels": "Passed in HSE06 and DD-r²SCAN, and missed in the other two. 55 of 57 were found, and missed by 0.13 eV on average (10% of the gap), and by up to 0.67. DD-r²SCAN's missed by 0.13, HISS's by 0.18 and r²SCAN's by 0.28. Differences within a host missed by 0.14 eV, which is 90% of their mean size, though those over 0.2 eV had the right sign in 93% of pairs. The only three in oxides (Ga₂O₃ and ZnO) were all about 0.4 eV too shallow (34 to 71% of their depth). HSE06's gaps of GaN and AlN are 8% too narrow, and the other hybrids' 5 to 16% too wide. Oxides' gaps may be further off.", "relaxation_energies": "Missed. 20 were too large by 0.17 eV on average (53% of the measured mean), as an offset and not a factor, and the other hybrids' were larger still. In GaN about 0.07 eV of that comes from how the measured ones are defined. Changes within a host were good to 28%, and those over 0.1 eV had the right sign in 96% of pairs. Ten phonon energies were 37% too low, largely as they leave out the ions beyond the cell.", "light": "Missed. All 16 energies were too low, by 0.45 eV on average (17%; DD-r²SCAN's missed by 12% and HISS's by 11%) and by up to 1.3 in ZnO, though changes over 0.2 eV within a host all had the right sign. Ten widths in GaN were within 11% on average, but their order was unreliable.", "cross_sections": "Missed badly. 30 of 44 got a value. The 16 that release under three times their relaxation energy were off by a median factor of 10, and by up to 10⁵. The other 14 were off by a median factor of about 6,000, and by up to 10¹⁰ or more, nearly all too low, as were all 7 at attractive centres.", "barriers": "Missed. The cross-sections' own had a value for only 11, which missed by 0.02 eV on average, or as much as their size. Of the 16 classical barriers on the curves, 8 were under 0.1 eV, and the rest were 0.12 to 2.3 eV. So a high barrier or a small cross-section here doesn't show that the real capture is slow."}, "known_error": "A random sample, of 69 levels of 25 defects, was repeated in HSE06 in a cell about twice as large, at one k-point. In gaps over 2 eV the levels moved by 0.3% of the gap on average, the relaxation energies by 1.5% of their mean and the barriers by 5% of theirs. In narrower gaps those were 1.3%, 7% and 27%, the last mostly in a few cases. Cross-sections typically moved under twofold, but at worst by over 10⁵ (in Ge). By the later, fuller set of those repeats, about one in nine distances between the minima, and one in seven Huang–Rhys factors, moved by 10% or more. Searching 26 crossings in all coordinates changed their barriers by about 20% of their mean, and lowered 5 by over 0.1 eV. In a small cell, VASP's HSE06 repeated 172 sums of the two relaxation energies to 0.3% of their mean in the wider gaps, and to 0.5% in the narrower. In one more it ended in another electronic state, and was 55% higher. A barrier that rests on an extended curve is rough. Searching 61 defects again, with three times the random moves, found a lower state at 7 of their 183 stable charges (4%).", "definitions": "Q is the mass-weighted distance along the straight line from the higher charge's minimum (x = 0) to the lower's (x = 1). A charge's relaxation energy is its energy at the other's structure above its own minimum. Its phonon energy is from the cell's curvature along Q about that minimum, and its Huang–Rhys factor counts the phonons in its relaxation. A barrier on the curves is the least classical energy at which the two states meet, with the carrier at its band's edge. Tunnelling or a crossing off the line can make a real activation energy far lower, and a repulsive centre's field adds to it. Marcus's is (released − λ)²/4λ, for the mean relaxation energy λ, where the two are within twofold. A capture is inverted if it releases more than the final charge's relaxation energy. Light's energies are vertical ones, between the level and that band's edge. They're given where they lie in the gap and both charges keep the carrier on the defect, and don't show that it glows. A width is at half height, for a Gaussian. It takes one vibration along the line for all those in the cell, and so is narrower than they would give wherever soft and stiff ones both take part. A cross-section is for direct capture by many phonons alone, into one final structure, and is the coefficient over √(3kT/m), with the density-of-states mass. It leaves out capture through excited or hydrogen-like states, other vibrations, Auger capture and light, so a real one can be far larger. The carrier is taken to be in its band, though many oxides trap holes by themselves. A host's atom between the sites, with an empty site beside it, has sometimes just swung aside by about 1 Å, with its bonds whole. A small v is a vacancy.", "notes_with_values_in_HSE06_unless_they_name_another_method": ["Some of these results are doubtful; see the notes after them."], "band_gap_eV": {"HSE06": 5.77, "DD-r²SCAN": 6.95, "HISS": 6.62, "r²SCAN": 4.99}, "level_above_valence_band_eV": {"HSE06": 5.79, "DD-r²SCAN": 6.35, "HISS": 6.45, "r²SCAN": 5.06}, "distance_between_the_minima_u½Å": {"HSE06": 2.03, "DD-r²SCAN": 2.02, "HISS": 2.01, "r²SCAN": 2.02}, "longest_move_of_an_atom_Å": {"HSE06": 0.2, "DD-r²SCAN": 0.21, "HISS": 0.21, "r²SCAN": 0.2}, "part_of_each_relaxation_energy_from_ions_beyond_the_cell_eV": 0.21, "states": [{"charge": -1, "net_spin_μB": 0, "structure_in_HSE06": "One C lies 0.90 Å from a 4-fold site of Si, with 3 N at 1.50 to 1.52 Å and 1 Si at 1.95 Å. One P lies on a 4-fold site of Si, with 4 N at 1.53 to 1.69 Å. Those two atoms are 3.72 Å apart.", "relaxation_energy_eV": {"HSE06": 1.84, "DD-r²SCAN": 1.96, "HISS": 2.01, "r²SCAN": 1.79}, "phonon_energy_meV": {"HSE06": 58, "DD-r²SCAN": 60, "HISS": 61, "r²SCAN": 57}, "Huang_Rhys_factor": {"HSE06": 30.0, "DD-r²SCAN": 31.0, "HISS": 31.0, "r²SCAN": 29.0}}, {"charge": -2, "net_spin_μB": 1, "structure_in_HSE06": "One C lies 0.90 Å from a 4-fold site of Si, with 3 N at 1.47 to 1.50 Å and 1 Si at 1.91 Å. One P lies on a 4-fold site of Si, with 4 N at 1.53 to 1.71 Å. Those two atoms are 3.69 Å apart.", "relaxation_is_a_rough_one_from_an_extended_curve_in": "HSE06, DD-r²SCAN, HISS and r²SCAN", "relaxation_energy_eV": {"HSE06": 1.42, "DD-r²SCAN": 1.36, "HISS": 1.35, "r²SCAN": 1.34}, "phonon_energy_meV": {"HSE06": 54, "DD-r²SCAN": 57, "HISS": 58, "r²SCAN": 53}, "Huang_Rhys_factor": {"HSE06": 24.0, "DD-r²SCAN": 22.0, "HISS": 21.0, "r²SCAN": 23.0}}], "electron_capture": {"reaction": "C_Si–P_Si(-1) + e⁻ → C_Si–P_Si(-2)", "centre": "repulsive", "energy_released_eV": {"HSE06": -0.02, "DD-r²SCAN": 0.6, "HISS": 0.18, "r²SCAN": -0.08}, "barrier_rests_on_an_extended_curve_in": "HSE06 and r²SCAN", "Marcus's_barrier_eV": {"HSE06": 0.42, "DD-r²SCAN": 0.17, "HISS": 0.34, "r²SCAN": 0.43}, "absorbed_light_that_frees_the_carrier_eV": {"HSE06": 1.82, "DD-r²SCAN": 2.56, "HISS": 2.18, "r²SCAN": 1.71}, "direct_multiphonon_cross_section_at_300_K_cm²": {"HSE06": 1.5e-23, "DD-r²SCAN": 4.2e-19, "HISS": 2.2e-22, "r²SCAN": 8.2e-24}, "its_range_among_the_hybrids_in_decades": 4.4, "in_HSE06": {"coupling_eV_per_u½Å": 0.06, "coupling_taken_at": "C_Si–P_Si(-2)", "Sommerfeld_factor_at_300_K": 0.0019, "coefficient_at_300_K_cm³_per_s": 2.1e-16, "cross_section_cm²": {"150 K": "under 1e-24", "450 K": 1.6e-21}, "its_activation_energy_near_300_K_eV": 0.33}}, "hole_capture": {"reaction": "C_Si–P_Si(-2) + h⁺ → C_Si–P_Si(-1)", "centre": "attractive", "energy_released_eV": {"HSE06": 5.79, "DD-r²SCAN": 6.35, "HISS": 6.45, "r²SCAN": 5.06}, "barrier_rests_on_an_extended_curve_in": "HSE06, DD-r²SCAN, HISS and r²SCAN", "barrier_on_the_curves_eV": {"HSE06": "over 1.4", "DD-r²SCAN": "over 2.5", "HISS": "over 2.5", "r²SCAN": "1.6 to over 2.5, by where the extension begins"}, "Marcus's_barrier_eV": {"HSE06": "over 2.5", "DD-r²SCAN": "over 2.5", "HISS": "over 2.5", "r²SCAN": 1.96}, "emitted_light_eV": {"HSE06": 3.95, "DD-r²SCAN": 4.39, "HISS": 4.44, "r²SCAN": 3.28}, "its_width_at_0_K_eV": {"HSE06": 0.84, "DD-r²SCAN": 0.87, "HISS": 0.89, "r²SCAN": 0.82}, "doubts_on_the_cross_section": "An attractive centre often captures much faster through its hydrogen-like states.", "direct_multiphonon_cross_section_at_300_K_cm²": {"DD-r²SCAN": "under 1e-24", "HISS": "under 1e-24"}, "in_HSE06": {"coupling_eV_per_u½Å": 0.016, "coupling_taken_at": "C_Si–P_Si(-2)", "Sommerfeld_factor_at_300_K": 41.0}}, "agreement_between_methods": {"the_level_lies": {"outside the gap": "HSE06 and r²SCAN", "in the gap's upper half": "DD-r²SCAN and HISS"}, "the_lower_barrier_on_the_curves_is": {"the electron's": "DD-r²SCAN and HISS"}, "the_electron's_capture_is": {"not inverted": "HSE06, DD-r²SCAN, HISS and r²SCAN"}, "the_hole's_capture_is": {"inverted": "HSE06, DD-r²SCAN, HISS and r²SCAN"}, "range_of_λ_among_the_hybrids_as_percent_of_its_mean": 3}, "atoms_in_HSE06": {"orbital_that_takes_the_carrier": "By Löwdin's projections at x = 0.5 and one k-point, which can make like atoms differ, it has 24% on Si3 (mostly p), 18% on Si2 (mostly p), 7% on N3 (mostly s) and 7% on C1 (mostly p), and 10% on the half of the atoms that is furthest from the defect.", "bonds_and_near_distances_that_change_most_Å_from_-1_to_-2": ["Si2–Si3 2.87 → 2.52", "Si3–N6 1.775 → 1.903", "N8–Si2 1.714 → 1.799", "N3–C1 1.518 → 1.466", "Si1–C1 1.949 → 1.908", "N9–Si4 1.747 → 1.715", "Si3–N10 1.765 → 1.796"], "columns": "atom | place at x = 0, in Å from the defect's middle | move to x = 1, in Å | moments at x = 0 and 1, in μB | Bader charges likewise", "nearest_atoms": ["C1 | -0.01 -0.27 1.84 | 0.10 0.04 0.01 | 0.00 0.05 | 0.45 0.44", "P1 | 0.01 0.27 -1.84 | -0.04 -0.02 0.03 | 0.00 0.00 | 3.61 3.60", "N1 | 0.04 1.11 2.42 | 0.10 0.04 0.02 | 0.00 0.01 | -1.95 -1.96", "N2 | 1.23 -0.80 1.19 | 0.07 0.00 0.01 | 0.00 0.01 | -1.95 -1.98", "N3 | -1.28 -0.76 1.19 | 0.14 0.08 0.03 | 0.00 0.10 | -1.97 -2.04", "N4 | 0.02 1.22 -0.64 | 0.03 0.01 0.01 | 0.00 0.00 | -2.24 -2.24", "N5 | 1.31 -0.78 -1.87 | -0.01 0.00 0.01 | 0.00 0.00 | -2.32 -2.33", "N6 | -1.32 -0.77 -1.84 | -0.03 -0.01 0.07 | 0.00 0.00 | -2.33 -2.30", "N7 | -0.04 1.11 -3.30 | -0.02 -0.01 0.02 | 0.00 0.00 | -2.33 -2.33", "Si1 | -0.01 0.04 3.76 | 0.00 -0.02 -0.03 | 0.00 0.00 | 3.16 3.15", "Si2 | -2.20 -1.33 2.56 | -0.06 0.00 -0.17 | 0.00 0.21 | 3.18 2.98", "N8 | -1.47 -0.85 4.04 | -0.02 -0.01 -0.08 | 0.00 0.00 | -2.40 -2.38", "Si3 | -2.08 -1.21 -0.30 | -0.09 -0.03 0.18 | 0.00 0.24 | 3.15 2.79", "N9 | -3.72 -0.56 -0.36 | -0.06 0.03 -0.04 | 0.00 0.06 | -2.38 -2.41", "N10 | -2.38 -2.95 -0.36 | 0.00 -0.05 -0.04 | 0.00 0.05 | -2.38 -2.39", "Si4 | -4.60 -0.15 -1.81 | -0.03 0.02 -0.02 | 0.00 0.02 | 3.18 3.18"]}, "curves_in_HSE06": {"columns": "x | Q in u½Å | the cell's energy in eV above its own minimum, of C_Si–P_Si(-1) | of C_Si–P_Si(-2). Brackets mark a point that the curve leaves out, as one charge's electrons are changing their state there or before it, and a dash one that wasn't obtained.", "points": ["-1.26 | -2.56 | 2.602 | –", "-0.93 | -1.88 | 1.401 | –", "-0.61 | -1.23 | 0.600 | –", "-0.29 | -0.59 | 0.140 | (0.886)", "0.00 | 0.00 | 0.000 | (0.733)", "0.25 | 0.51 | 0.102 | (0.557)", "0.50 | 1.01 | 0.408 | 0.295", "0.75 | 1.52 | 0.919 | 0.083", "1.00 | 2.03 | 1.634 | 0.000", "1.33 | 2.70 | 2.895 | 0.175", "1.61 | 3.26 | (4.144) | 0.620", "1.89 | 3.84 | (5.450) | 1.417", "2.19 | 4.43 | – | (2.544)"]}, "host_crystal": {"primitive_cell_Å": ["0.0000 0.0000 -2.9061", "3.8027 -6.5865 0.0000", "-7.6055 0.0000 0.0000"], "supercell_matrix": [[0, 2, 1], [0, 1, -1], [-4, -1, 0]], "nearest_image_Å": 13.2, "means_over_directions_in_r²SCAN": {"optical_permittivity": 4.02, "static_permittivity": 7.75, "mean_longitudinal_optical_phonon_meV": 130}, "masses_of_one_band_and_valley_in_HSE06": {"electron": {"density_of_states": 0.71, "harmonic_mean": 0.47}, "hole": {"density_of_states": 1.0, "harmonic_mean": 0.96}}}, "notes_on_the_results": {"notes_with_values_in_HSE06_unless_they_name_another_method": ["This C_Si–P_Si(-2) lies 1.17 eV above the lowest that was found at that charge, and so is metastable. The level between the two charges' lowest states is at 4.62 eV from the valence band's edge.", "C_Si–P_Si(-2) is never the lowest charge (a negative U), by at least 0.06 eV: -1 and -3 are equal at 4.56 eV from the valence band's edge.", "In HSE06 and r²SCAN the level lies outside the gap, so one of the two charges would give up its carrier to a band.", "In r²SCAN the range of the hole's barrier includes an extension from a point at which two orbitals seem to mix, which tends to be too high."]}, "run_times": ["HSE06 relaxation and search for lower electronic states in our DFT code, 4 runs (168 atoms): 16 to 30 s each on one H100.", "HSE06 in our DFT code: both charges' relaxations, the points of both curves, and the searches for lower electronic states (168 atoms): 125 s on one H100.", "HSE06 relaxation of the perfect supercell, and band edges in the primitive cell, in our DFT code (168 atoms): 27 s on one H200.", "HSE06 electron–phonon couplings with the band edges in our DFT code (168 atoms): 67 s on one H100.", "DD-r²SCAN in our DFT code: both charges' relaxations, the points of both curves, and the searches for lower electronic states (168 atoms): 168 s on one H100.", "DD-r²SCAN relaxation of the perfect supercell, and band edges in the primitive cell, in our DFT code (168 atoms): 17 s on one H200.", "HISS in our DFT code: both charges' relaxations, the points of both curves, and the searches for lower electronic states (168 atoms): 240 s on one H100.", "HISS relaxation of the perfect supercell, and band edges in the primitive cell, in our DFT code (168 atoms): 37 s on one H200.", "r²SCAN in our DFT code: both charges' relaxations, the points of both curves, and the searches for lower electronic states (168 atoms): 492 s on 32 vCPUs (AMD EPYC 9755).", "r²SCAN relaxation of the perfect supercell, and band edges in the primitive cell, in our DFT code (168 atoms): 12 s on 32 vCPUs (AMD EPYC)."]}